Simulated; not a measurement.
{"property": "binding energies and charge levels of a defect pair", "host": "anatase TiO₂", "formula": "TiO2", "space_group": "I4_1/amd", "defect": "a vacancy of O next to a vacancy of O", "symbol": "v_O–v_O", "method": "The defects' values and the gaps are calculated by DFT, and not measured. The main ones are the hybrid HSE06's, with r²SCAN's beside them where those were obtained. The program is the DFT code (and for some runs version 0.2.0), a plane-wave PAW code, at 420 eV, with one mean-value k-point in each supercell. In every functional the cell is held at r²SCAN's lattice, and the host's sites and the distances between them are r²SCAN's. At each charge r²SCAN relaxed many starts in the small cell (sites, bonds made or broken, spins and random moves), and the best of those in the main cell. HSE06 then relaxed the best few at the charges that might be stable, with further starts where a carrier might settle on one atom. Charged cells have Kumagai and Oba's correction (Phys. Rev. B 89, 195205), by our own code, with the static permittivity. Band edges are the perfect crystal's in the same functional, a hybrid's from a coarse mesh plus r²SCAN's change to a fine one, and they aren't shifted to the measured gap. As a check of the size, r²SCAN's lowest structures were relaxed again in the large cell. There is no spin–orbit coupling, dispersion term or vibrational energy. Each run's spin is collinear and fixed. Open shells with no net spin were tried only on dangling bonds in a covalent crystal, or where some moments had turned over by themselves. Holes on separate anions were mostly tried only with parallel spins, so their net spin is undecided.", "known_error": "Against 60 measured levels of pairs, most of them in Si and none a deep one in an oxide, this method's HSE06 missed by 0.09 eV on average and by at most 0.42, so close levels or spins may be in the wrong order, and 14 of the 60 came out metastable or at or beyond a band's edge. Against 18 measured binding energies HSE06 missed by 0.21 eV on average and by at most 0.74, nearly always binding too strongly. Other functionals' values weren't checked against measurements. Levels in wide-gap oxides and nitrides are probably less sure, since they move with the share of exact exchange. The large cell moved about 95% of r²SCAN's levels and bindings by 0.09 eV or less, though it tends to move a layered host's further. Searching 61 defects again, with three times the random moves, found a lower state in HSE06 for 5 of them, by 0.2 to 0.5 eV, and at 7 of 183 stable charges.", "definitions": "The two parts are nearest neighbours of their kinds of site, and an interstitial lies beside its partner or on an atom beside it. A binding energy is the separate parts' energy less the pair's, so it's positive where they attract. At a fixed charge the parts share it in the cheapest way that their counted states allow, which may leave a hole (h⁺) or an electron (e⁻) to the crystal. At a given Fermi level each has its own stable charge, and electrons come and go at that level. A neutral defect is the lowest of its neutral state and its charged ones with their carriers given to the crystal, at the band's edge or self-trapped. Each charge has the lowest sites, shape and spin that were found for it, so a level may join states on unlike sites. Levels are thermodynamic. Stable charges, structures and unlabelled values are HSE06's. A level at or just beyond an edge is of a localised state, and may lie inside the real gap, above all where HSE06's is too narrow. Another functional's values are for the same charges, from its own valence band, and may lie outside its own gap. They're left out where no such state was obtained in it, or its lowest isn't counted. A state isn't counted if a carrier has over 30% of its weight spread on the far half of the atoms, so shallow, hydrogen-like levels are missing, and such a donor or acceptor shows as charged across the gap. Nor is one in which the host breaks down at an extreme charge, by joining its anions with more holes than the parts bring or by further atoms leaving their sites, though most that have a milder charge's shape do count, as do most pairs with v_O at +2. Such states weren't searched in full. A state's energy is its cell's less the perfect cell's, with its electrons exchanged at the valence band's top and no reservoir for its atoms. Its nearest atoms are in Å from its middle. An atom's moment is the spin in its share of the cell, which can be a neighbour's dangling bond's. A small v is a vacancy.", "notes_with_values_in_HSE06_unless_they_name_another_method": ["Some of these results are doubtful; see the notes after them."], "band_gap_eV": {"HSE06": 3.65, "r2SCAN": 2.53}, "binding_energies": {"at_fixed_charge": [{"reaction": "v_O(+2) + v_O(+2) → v_O–v_O(+4)", "binding_eV": {"HSE06": -0.19, "r2SCAN": -0.14, "r2SCAN_in_the_large_cell": -0.16}}], "by_fermi_level_in_HSE06": [{"fermi_level": "the host's own trapped hole's", "reaction": "v_O(+2) + v_O(+2) → v_O–v_O(+4)", "binding_eV": {"HSE06": -0.19}}, {"fermi_level": "mid-gap", "reaction": "v_O(+2) + v_O(+2) → v_O–v_O(+4)", "binding_eV": {"HSE06": -0.19}}, {"fermi_level": "the conduction band's bottom", "reaction": "v_O(+2) + v_O(+2) → v_O–v_O(+4)", "binding_eV": {"HSE06": -0.19}}], "between_neutral_defects_in_HSE06": {"binding_eV": {"HSE06": -0.19}, "with_their_carriers_in_the_crystal": ["v_O–v_O(+4)", "v_O(+2)"]}}, "stable_charges_in_HSE06": [4], "charge_transition_levels": [], "levels_at_or_just_beyond_an_edge_in_HSE06": [{"transition": "(+4/+3)", "above_valence_band_eV": {"HSE06": 3.73}, "below_conduction_band_in_HSE06_eV": -0.08}], "parts_alone": {"v_O": {"stable_charges_in_HSE06": [2], "charge_transition_levels": []}}, "states": [{"method": "HSE06", "charge": 4, "stable_for_fermi_levels_eV": [0.0, 3.65], "net_spin_μB": 0, "structure": "A 3-fold site of O is empty. A 3-fold site of O is empty. The two empty sites are 2.79 Å apart. Of the host's other atoms, these have drawn apart: Ti–O from 1.93 to 3.14 Å and O–Ti from 1.93 to 3.12 Å.", "energy_eV": {"HSE06": 1124.111}, "of_which_Kumagai_Oba_correction_eV": 0.095, "nearest_atoms": ["O 0.23 -0.85 -1.41", "O 0.86 -0.25 1.43", "Ti -1.15 -0.95 -2.59", "Ti 0.95 1.15 2.60", "Ti 1.22 -1.22 0.00", "Ti 0.93 3.13 -0.11", "Ti -3.13 -0.93 0.11", "O 0.95 2.79 1.79", "O -2.80 -0.95 -1.79", "O 2.78 2.73 -0.42", "O -2.73 -2.78 0.42"], "next_state_found": {"method": "HSE06", "higher_by_eV": {"HSE06": 0.02}, "net_spin_μB": 0, "structure": "One O lies between the sites, with 2 Ti at 1.77 to 1.82 Å. A 3-fold site of O is empty, 2.61 Å from the O. A 3-fold site of O is empty, 1.41 Å from the O. A 3-fold site of O is empty, 1.06 Å from the O. Of the host's other atoms, these have drawn apart: O–Ti from 1.93 to 2.96 Å."}}, {"method": "HSE06", "charge": 3, "stable_for_fermi_levels_eV": null, "net_spin_μB": 1, "structure": "One O lies between the sites, with 2 Ti at 1.77 to 1.83 Å. A 3-fold site of O is empty, 1.32 Å from the O. A 3-fold site of O is empty, 2.55 Å from the O. A 3-fold site of O is empty, 1.15 Å from the O. Of the host's other atoms, these have drawn apart: O–Ti from 1.93 to 2.79 Å. Its largest moments, in μB, are 0.77 on Ti.", "energy_eV": {"HSE06": 1127.837}, "of_which_Kumagai_Oba_correction_eV": 0.077}, {"method": "HSE06", "charge": 2, "stable_for_fermi_levels_eV": null, "net_spin_μB": 2, "structure": "One O lies between the sites, with 2 Ti at 1.78 to 1.82 Å. A 3-fold site of O is empty, 1.24 Å from the O. A 3-fold site of O is empty, 2.51 Å from the O. A 3-fold site of O is empty, 1.24 Å from the O. Of the host's other atoms, these have drawn apart: O–Ti from 1.93 to 2.63 Å. Its largest moments, in μB, are 0.84 on Ti and 0.77 on Ti.", "energy_eV": {"HSE06": 1131.6}, "of_which_Kumagai_Oba_correction_eV": 0.008}, {"method": "HSE06", "charge": 1, "stable_for_fermi_levels_eV": null, "net_spin_μB": 3, "structure": "One O lies between the sites, with 2 Ti at 1.78 to 1.82 Å. A 3-fold site of O is empty, 1.23 Å from the O. A 3-fold site of O is empty, 2.52 Å from the O. A 3-fold site of O is empty, 1.25 Å from the O. Of the host's other atoms, these have drawn apart: O–Ti from 1.93 to 2.66 Å. Its largest moments, in μB, are 0.84 on Ti, 0.78 on Ti and 0.60 on Ti.", "energy_eV": {"HSE06": 1135.528}, "of_which_Kumagai_Oba_correction_eV": -0.001}, {"method": "HSE06", "charge": 0, "stable_for_fermi_levels_eV": null, "net_spin_μB": 0, "structure": "A 3-fold site of O is empty. A 3-fold site of O is empty. The two empty sites are 3.05 Å apart.", "energy_eV": {"HSE06": 1140.063}, "of_which_Kumagai_Oba_correction_eV": 0}], "search": {"charges_tried": [-2, -1, 0, 1, 2, 3, 4], "r2SCAN_relaxations_in_the_small_cell": 318, "r2SCAN_relaxations_in_the_main_cell": 36, "HSE06_relaxations": 21}, "host_crystal": {"lattice": "relaxed in r²SCAN", "primitive_cell_Å": ["-3.7778 0.0000 0.0000", "0.0000 -3.7778 0.0000", "1.8889 1.8889 4.7916"], "atoms_Å": ["Ti 0.0000 -0.9445 1.1979", "Ti -1.8889 -0.9445 3.5937", "O 0.0000 -2.8334 0.7885", "O -1.8889 0.9445 4.0031", "O 0.0000 -0.9445 3.1843", "O -1.8889 -0.9445 1.6073"], "static_permittivity_in_r2SCAN_xx_yy_zz": [57.0, 57.0, 27.0], "supercells": {"small": {"atoms": 72, "nearest_image_Å": 9.6}, "main": {"atoms": 162, "nearest_image_Å": 12.8, "matrix": [[2, -1, 2], [1, -2, -2], [4, 1, 1]], "k_point": [0.23, -0.23, -0.208]}, "large": {"atoms": 324, "nearest_image_Å": 16.5}}}, "notes_on_the_results": {"notes_with_values_in_HSE06_unless_they_name_another_method": ["v_O–v_O(+3) has more of the host's atoms off their sites than at +4, so its further carriers may be held by the rearranged host as much as by the defect.", "In HSE06 the host traps a hole by itself, 0.51 eV from the band's edge, so a further one that a defect holds no more than 0.05 eV deeper isn't counted."]}, "run_times": ["search of many r²SCAN relaxations, four at a time, in the small cell, 10 runs (70 to 71 atoms): 358 to 4,247 s each on 16 vCPUs (AMD EPYC).", "r²SCAN relaxation, in the main cell, 37 runs: 55 to 571 s each on 8 vCPUs (AMD EPYC, Intel Xeon).", "HSE06 band edges, in the primitive cell (6 atoms): 9 s on 32 vCPUs (AMD EPYC).", "r²SCAN band edges, in the primitive cell, 2 runs (6 atoms): 6 to 23 s each on 32 vCPUs (AMD EPYC).", "HSE06 relaxation, in the main cell, 22 runs: 6 to 44 s each on one H100.", "r²SCAN relaxation, in the large cell, 3 runs: 5 to 12 s each on one H100."]}